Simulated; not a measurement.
{"material": "LaPd₅ on Ge(111)", "family": "metallic compounds on silicon and germanium", "design": {"semiconductor": "Ge", "face": "(111)", "contact": "LaPd5"}, "name": "LaPd₅ on Ge(111)", "semiconductor": "Ge", "semiconductor_face": "(111)", "contact": "LaPd5", "contact_structure": "relaxed from COD 1522597", "contact_space_group": "P6/mmm", "spin": "none, so any magnetic order is left out", "terminating_element": null, "segregated_element": null, "method": "Periodic cells of alternating semiconductor and contact, each with two interfaces and its own orientation of the contact, which takes the strain. The learned potential PET-MAD chose each cell's endings and arrangement. Our DFT code then relaxed all but the semiconductor's middle in r²SCAN (PAW, 480 eV). A barrier joins r²SCAN's Fermi level to the bulk's HSE06 band edges through the electrostatic potential in that middle, with spin–orbit coupling in the valence edge. It and the interface energy are means of the cell's two interfaces. The interface energy is against the bulk semiconductor and the strained contact, whose strain energy is the learned potential's, at the chemical potentials given, which are in the middle of any range that is left free, and against the pure element for any added atoms. That with no reservoir has each cell at the potentials that favour it least, of those that the two crystals allow. A relaxation has settled once its forces are under 0.12 eV/Å and the next step promises under 0.03 eV, or once they are under 0.35 eV/Å and two steps have gained under 0.03 eV.", "check_against_measurements": {"summary": "This method failed its comparison with measurements on such contacts. Against published barriers of 12 compound contacts on Si and Ge, half of them sputtered nitrides and most with one reading, it was 0.30 eV off (root mean square). The difference between two contacts was 0.36 eV off, which is worse than the 0.26 eV of predicting none, and had the right sign in only 7 of 18 pairs that differ by 0.2 eV or more. Three of the nitrides, including the worst miss, had an amorphous layer at the interface, which the calculation lacks, but it fails without them too. SiGe and interface energies are unchecked. So these values are this method's, and aren't known to be a real contact's.", "properties": {}}, "known_limit": "In the comparison with measurements, six of the seven contacts on Ge whose electron barriers were calculated under 0.35 eV measure 0.49 to 0.60 eV. So a low calculated electron barrier on Ge, or a high one for holes, is probably not a real contact's.", "notes": ["every interface is clean and at 0 K; the search lets the outer 3 to 4 Å of each crystal mix, which for a reactive metal can take up most or all of the contact, as that may be only 11 Å thick", "the search is short and can miss the lowest arrangement, and the barriers have no image lowering or band bending", "the k-mesh is shifted to leave out the zone's centre, so states at a band's very edge aren't sampled; a negative barrier means that the Fermi level lies in the band, and its size is rough", "VASP supplied the band edges' small steps from the k-mesh to the true extrema, and the spin–orbit shift"], "caution": "Some of these results are doubtful; see the notes after them.", "electron_barrier_eV": 0.64, "hole_barrier_eV": 0.02, "hse06_band_gap_eV": 0.65, "interface_energy_J_per_m2": -0.74, "interface_energy_with_no_reservoir_J_per_m2": -0.48, "values_are": "means over the cells", "cells_without_a_result": 0, "barrier_standard_error_eV": 0.08, "barrier_standard_error_is": "from the 0.14 eV by which such a contact's cells usually scatter", "chemical_potentials_against_the_elements_eV": {"Ge": 0.0, "La": -1.82, "Pd": -0.36}, "cells": [{"contact_face": "(10-11)", "contact_strains_percent": [4.0, -2.5], "area_angstrom2": 69.7, "formula": "Ge80La10Pd40", "electron_barrier_eV": 0.66, "hole_barrier_eV": -0.01, "interface_energy_J_per_m2": -0.93, "depth_of_the_deepest_atom_whose_bonding_differs_from_the_bulks_angstrom": 4.1, "k_mesh": [4, 4, 1], "largest_force_eV_per_angstrom": 0.088, "relaxation_settled": true, "thickest_mixed_layer_angstrom": 6.7, "contact_atoms": 50, "contact_atoms_over_3.6_angstrom_from_the_semiconductors": 6, "structure_from_the_learned_potential": {"lattice_angstrom": [[0.0, 6.951, 0.0], [-10.033, -3.476, 0.0], [2.877, 4.848, 38.376]], "species": ["Pd", "Pd", "La", "Ge", "Ge", "La", "Pd", "Pd", "Ge", "Ge", "Ge", "Pd", "Pd", "Pd", "Pd", "Ge", "Ge", "Ge", "Pd", "Pd", "Ge", "Pd", "La", "Pd", "Ge", "Ge", "Ge", "Ge", "Ge", "Ge", "Ge", "Ge", "Ge", "Ge", "Ge", "Ge", "Ge", "Ge", "Ge", "Ge", "Ge", "Ge", "Ge", "Ge", "Ge", "Ge", "Ge", "Ge", "Ge", "Ge", "Ge", "Ge", "Ge", "Ge", "Ge", "Ge", "Ge", "Ge", "Ge", "Ge", "Ge", "Ge", "Ge", "Ge", "Ge", "Ge", "Ge", "Ge", "Ge", "Ge", "Ge", "Ge", "Ge", "Ge", "Ge", "Ge", "Ge", "Ge", "Ge", "Ge", "Ge", "Ge", "Ge", "Ge", "Pd", "Pd", "La", "Pd", "Ge", "Pd", "Ge", "Ge", "Ge", "Ge", "Pd", "Pd", "Pd", "Pd", "Ge", "La", "La", "Ge", "Ge", "Pd", "Pd", "Ge", "Pd", "Ge", "Pd", "Pd", "Ge", "Pd", "La", "La", "Pd", "Pd", "Pd", "Pd", "Pd", "Pd", "La", "La", "Pd", "Pd", "Pd", "Pd", "Pd", "Pd", "Pd", "Pd"], "cartesian_positions_angstrom": [[-0.229, 5.016, -15.65], [-5.375, 3.461, -15.834], [-3.14, -1.809, -14.793], [-8.358, -0.046, -15.099], [-5.586, 1.222, -14.919], [-8.376, -3.271, -15.132], [-3.282, 2.116, -14.521], [-0.557, 2.687, -14.14], [-6.013, -1.189, -13.729], [-1.599, 0.543, -13.526], [-0.183, 4.972, -13.062], [-5.895, 3.418, -13.111], [-7.282, 0.973, -13.094], [-4.404, 0.474, -12.592], [-8.233, -1.71, -12.53], [-3.788, 2.813, -11.987], [-0.36, 2.307, -11.525], [-7.878, 2.981, -11.576], [-1.909, 4.134, -11.215], [-0.394, -0.109, -11.208], [-2.867, -0.534, -11.017], [-8.901, 0.758, -10.902], [-5.976, -1.246, -10.554], [-5.814, 2.098, -10.636], [-2.007, 3.53, -8.774], [-0.026, -0.006, -8.747], [-8.116, 0.021, -8.656], [-3.87, 0.019, -8.63], [-5.996, 3.4, -8.525], [-0.049, 4.67, -7.782], [-6.014, 1.074, -7.818], [-8.056, -2.341, -7.829], [-1.933, 1.24, -7.789], [-3.975, 4.629, -7.772], [-8.027, -2.317, -5.325], [-4.013, 4.634, -5.325], [-6.02, 1.158, -5.325], [0.0, 4.634, -5.325], [-2.007, 1.158, -5.325], [-6.02, -1.158, -4.506], [-2.007, 5.793, -4.506], [-4.013, 2.317, -4.506], [-8.027, 2.317, -4.506], [0.0, 2.317, -4.506], [-6.02, -1.158, -2.048], [-2.007, 5.793, -2.048], [-4.013, 2.317, -2.048], [-8.027, 2.317, -2.048], [0.0, 2.317, -2.048], [-4.013, 0.0, -1.229], [0.0, 6.951, -1.229], [-2.007, 3.476, -1.229], [-6.02, 3.476, -1.229], [-8.027, 0.0, -1.229], [-4.013, 0.0, 1.229], [0.0, 6.951, 1.229], [-2.007, 3.476, 1.229], [-6.02, 3.476, 1.229], [-8.027, 0.0, 1.229], [-2.007, 1.158, 2.048], [-8.027, -2.317, 2.048], [0.0, 4.634, 2.048], [-4.013, 4.634, 2.048], [-6.02, 1.158, 2.048], [-2.007, 1.158, 4.506], [-8.027, -2.317, 4.506], [0.0, 4.634, 4.506], [-4.013, 4.634, 4.506], [-6.02, 1.158, 4.506], [0.0, 2.317, 5.325], [-6.02, -1.158, 5.325], [-8.027, 2.317, 5.325], [-2.007, 5.793, 5.325], [-4.013, 2.317, 5.325], [-0.024, 2.274, 7.756], [-5.953, -1.113, 7.794], [-2.094, 5.795, 7.783], [-3.983, 2.294, 7.834], [-8.021, 2.356, 7.822], [-8.022, -0.004, 8.517], [-1.975, 3.489, 8.645], [-5.972, 3.525, 8.634], [-0.087, 6.856, 8.676], [-4.012, 0.027, 8.843], [-8.648, 1.452, 10.464], [-1.443, -0.427, 10.827], [-9.144, -1.674, 10.926], [-1.461, 3.768, 10.997], [-5.983, 3.963, 11.087], [-4.308, -0.076, 11.325], [-2.495, 1.694, 11.691], [-6.655, 0.641, 11.771], [-3.586, 4.634, 11.962], [0.031, 5.276, 12.498], [-7.658, 2.941, 12.621], [-4.815, 2.314, 12.751], [-0.909, 2.937, 13.628], [-8.265, 0.106, 13.742], [-9.094, -2.267, 13.842], [-2.144, -0.108, 14.197], [-5.926, -1.874, 14.128], [-3.083, 3.676, 14.378], [-6.517, 1.589, 14.57], [-8.819, 2.571, 15.158], [-4.634, 2.494, 15.779], [-0.544, 4.319, 15.858], [-9.767, -1.549, 16.061], [-4.618, -0.035, 16.302], [-2.952, 4.964, 16.593], [-5.73, 4.787, 17.18], [-7.994, 3.735, 17.254], [-0.617, 6.515, 17.254], [-7.696, 0.312, 17.491], [-2.512, 1.889, 17.789], [-0.623, 4.028, 18.313], [-5.799, 2.33, 18.247], [-9.52, -1.938, 18.838], [-4.653, -0.149, 18.763], [-8.602, 2.497, 19.41], [-3.503, 4.397, 19.325], [-6.517, 4.436, 20.29], [-1.392, 6.118, 20.482], [-9.042, 0.073, 20.558], [-4.096, 1.953, 20.41], [-6.556, 0.928, 20.508], [-1.475, 2.635, 20.469], [-9.34, -2.447, 21.55], [-4.44, -0.609, 21.482], [-8.446, 2.028, 22.322], [-3.282, 3.928, 22.148]]}, "structure_relaxed_in_r2scan": {"lattice_angstrom": [[0.0, 6.951, 0.0], [-10.033, -3.476, 0.0], [2.857, 4.86, 38.375]], "species": ["Pd", "Pd", "La", "Ge", "Ge", "La", "Pd", "Pd", "Ge", "Ge", "Ge", "Pd", "Pd", "Pd", "Pd", "Ge", "Ge", "Ge", "Pd", "Pd", "Ge", "Pd", "La", "Pd", "Ge", "Ge", "Ge", "Ge", "Ge", "Ge", "Ge", "Ge", "Ge", "Ge", "Ge", "Ge", "Ge", "Ge", "Ge", "Ge", "Ge", "Ge", "Ge", "Ge", "Ge", "Ge", "Ge", "Ge", "Ge", "Ge", "Ge", "Ge", "Ge", "Ge", "Ge", "Ge", "Ge", "Ge", "Ge", "Ge", "Ge", "Ge", "Ge", "Ge", "Ge", "Ge", "Ge", "Ge", "Ge", "Ge", "Ge", "Ge", "Ge", "Ge", "Ge", "Ge", "Ge", "Ge", "Ge", "Ge", "Ge", "Ge", "Ge", "Ge", "Pd", "Pd", "La", "Pd", "Ge", "Pd", "Ge", "Ge", "Ge", "Ge", "Pd", "Pd", "Pd", "Pd", "Ge", "La", "La", "Ge", "Ge", "Pd", "Pd", "Ge", "Pd", "Ge", "Pd", "Pd", "Ge", "Pd", "La", "La", "Pd", "Pd", "Pd", "Pd", "Pd", "Pd", "La", "La", "Pd", "Pd", "Pd", "Pd", "Pd", "Pd", "Pd", "Pd"], "cartesian_positions_angstrom": [[-0.241, 5.05, -15.672], [-5.391, 3.446, -15.864], [-3.127, -1.806, -14.828], [-8.365, 0.013, -15.087], [-5.589, 1.228, -14.889], [-8.393, -3.209, -15.138], [-3.271, 2.096, -14.59], [-0.568, 2.702, -14.149], [-5.978, -1.189, -13.745], [-1.606, 0.567, -13.514], [-0.204, 4.993, -13.069], [-5.886, 3.433, -13.135], [-7.27, 0.952, -13.085], [-4.386, 0.494, -12.592], [-8.243, -1.74, -12.519], [-3.788, 2.844, -11.988], [-0.395, 2.271, -11.516], [-7.888, 2.927, -11.635], [-1.903, 4.141, -11.211], [-0.348, -0.118, -11.18], [-2.846, -0.496, -10.999], [-8.944, 0.724, -10.918], [-5.942, -1.204, -10.567], [-5.813, 2.139, -10.667], [-2.028, 3.519, -8.768], [-0.036, -0.009, -8.713], [-8.119, 0.015, -8.675], [-3.864, -0.009, -8.587], [-6.026, 3.414, -8.556], [-0.052, 4.653, -7.783], [-6.018, 1.076, -7.823], [-8.071, -2.341, -7.82], [-1.932, 1.234, -7.781], [-3.989, 4.6, -7.763], [-8.027, -2.317, -5.325], [-4.013, 4.634, -5.325], [-6.02, 1.158, -5.325], [0.0, 4.634, -5.325], [-2.007, 1.158, -5.325], [-6.02, -1.158, -4.506], [-2.007, 5.793, -4.506], [-4.013, 2.317, -4.506], [-8.027, 2.317, -4.506], [0.0, 2.317, -4.506], [-6.02, -1.158, -2.048], [-2.007, 5.793, -2.048], [-4.013, 2.317, -2.048], [-8.027, 2.317, -2.048], [0.0, 2.317, -2.048], [-4.013, 0.0, -1.229], [0.0, 6.951, -1.229], [-2.007, 3.476, -1.229], [-6.02, 3.476, -1.229], [-8.027, 0.0, -1.229], [-4.013, 0.0, 1.229], [0.0, 6.951, 1.229], [-2.007, 3.476, 1.229], [-6.02, 3.476, 1.229], [-8.027, 0.0, 1.229], [-2.007, 1.158, 2.048], [-8.027, -2.317, 2.048], [0.0, 4.634, 2.048], [-4.013, 4.634, 2.048], [-6.02, 1.158, 2.048], [-2.007, 1.158, 4.506], [-8.027, -2.317, 4.506], [0.0, 4.634, 4.506], [-4.013, 4.634, 4.506], [-6.02, 1.158, 4.506], [0.0, 2.317, 5.325], [-6.02, -1.158, 5.325], [-8.027, 2.317, 5.325], [-2.007, 5.793, 5.325], [-4.013, 2.317, 5.325], [-0.035, 2.274, 7.768], [-5.982, -1.118, 7.798], [-2.109, 5.774, 7.767], [-3.989, 2.266, 7.817], [-8.04, 2.358, 7.816], [-8.031, 0.014, 8.527], [-2.004, 3.468, 8.641], [-5.965, 3.504, 8.632], [-0.121, 6.826, 8.681], [-4.028, -0.001, 8.8], [-8.608, 1.464, 10.495], [-1.425, -0.448, 10.906], [-9.113, -1.727, 10.884], [-1.412, 3.773, 10.978], [-5.871, 3.896, 11.111], [-4.264, -0.016, 11.272], [-2.464, 1.727, 11.692], [-6.589, 0.676, 11.749], [-3.514, 4.717, 11.962], [0.099, 5.319, 12.569], [-7.569, 2.976, 12.618], [-4.736, 2.297, 12.788], [-0.879, 2.922, 13.604], [-8.235, 0.106, 13.664], [-9.082, -2.276, 13.843], [-2.132, -0.069, 14.232], [-5.926, -1.908, 14.186], [-3.024, 3.738, 14.403], [-6.504, 1.573, 14.58], [-8.85, 2.512, 15.091], [-4.598, 2.528, 15.75], [-0.613, 4.313, 15.835], [-9.77, -1.527, 16.046], [-4.645, -0.007, 16.311], [-2.962, 5.025, 16.665], [-5.748, 4.775, 17.201], [-8.031, 3.747, 17.199], [-0.541, 6.49, 17.227], [-7.716, 0.314, 17.462], [-2.506, 1.872, 17.779], [-0.617, 4.011, 18.307], [-5.793, 2.305, 18.212], [-9.552, -1.95, 18.847], [-4.646, -0.159, 18.771], [-8.598, 2.5, 19.421], [-3.55, 4.36, 19.34], [-6.543, 4.431, 20.272], [-1.423, 6.072, 20.468], [-9.057, 0.091, 20.536], [-4.114, 1.948, 20.403], [-6.568, 0.924, 20.481], [-1.49, 2.632, 20.456], [-9.354, -2.424, 21.523], [-4.468, -0.583, 21.476], [-8.441, 2.07, 22.285], [-3.293, 3.94, 22.123]]}}, {"contact_face": "(10-11)", "contact_strains_percent": [4.0, -2.5], "area_angstrom2": 69.7, "formula": "Ge78La11Pd48", "electron_barrier_eV": 0.68, "hole_barrier_eV": -0.02, "interface_energy_J_per_m2": -0.82, "depth_of_the_deepest_atom_whose_bonding_differs_from_the_bulks_angstrom": 4.1, "k_mesh": [4, 4, 1], "largest_force_eV_per_angstrom": 0.111, "relaxation_settled": true, "thickest_mixed_layer_angstrom": 6.8, "contact_atoms": 59, "contact_atoms_over_3.6_angstrom_from_the_semiconductors": 17, "structure_from_the_learned_potential": {"lattice_angstrom": [[0.0, 6.951, 0.0], [-10.033, -3.476, 0.0], [3.504, 2.868, 40.326]], "species": ["Pd", "Pd", "Pd", "Pd", "Pd", "Pd", "La", "Ge", "Ge", "Ge", "La", "Pd", "Pd", "Ge", "Pd", "Ge", "Pd", "La", "Ge", "Ge", "Ge", "Pd", "Pd", "Ge", "Ge", "Ge", "Ge", "Ge", "Ge", "Ge", "Ge", "Ge", "Ge", "Ge", "Ge", "Ge", "Ge", "Ge", "Ge", "Ge", "Ge", "Ge", "Ge", "Ge", "Ge", "Ge", "Ge", "Ge", "Ge", "Ge", "Ge", "Ge", "Ge", "Ge", "Ge", "Ge", "Ge", "Ge", "Ge", "Ge", "Ge", "Ge", "Ge", "Ge", "Ge", "Ge", "Ge", "Ge", "Ge", "Ge", "Ge", "Ge", "Ge", "Ge", "Ge", "Ge", "Ge", "Ge", "Ge", "Ge", "Ge", "Ge", "Ge", "Pd", "Pd", "Ge", "Ge", "Pd", "Ge", "Pd", "Ge", "Pd", "Ge", "Pd", "Pd", "Pd", "La", "Ge", "Pd", "Ge", "Ge", "Pd", "La", "Pd", "Pd", "Pd", "Ge", "Pd", "Ge", "Pd", "Pd", "La", "La", "Pd", "Pd", "Pd", "Pd", "Pd", "Pd", "La", "La", "Pd", "Pd", "Pd", "Pd", "Pd", "Pd", "Pd", "Pd", "Pd", "Pd", "La", "La", "Pd", "Pd", "Pd", "Pd"], "cartesian_positions_angstrom": [[-0.356, 0.964, -15.891], [-5.106, -0.812, -15.727], [-6.24, 1.705, -15.269], [-1.185, 3.487, -15.164], [-2.31, 6.076, -14.715], [-7.337, 4.147, -14.48], [-9.371, 2.01, -14.132], [-6.954, -0.367, -14.092], [-9.462, -1.445, -13.952], [-4.2, 0.76, -13.985], [-4.213, 3.935, -13.88], [-1.926, 1.58, -13.256], [-6.569, 1.967, -12.565], [-2.069, 6.259, -12.203], [-0.202, 3.371, -12.082], [-5.976, -0.411, -11.786], [-3.965, 0.986, -11.293], [-8.154, -2.488, -11.152], [-8.204, 0.77, -11.008], [-2.468, 3.095, -11.077], [-5.272, 3.072, -10.856], [-4.008, 5.181, -11.101], [-0.099, 5.86, -10.872], [-3.973, 0.091, -8.878], [-8.017, 0.077, -8.61], [-2.01, 3.445, -8.625], [-0.064, 0.019, -8.68], [-5.97, 3.447, -8.522], [-3.978, 4.724, -7.82], [-8.05, -2.308, -7.823], [-10.052, 1.19, -7.786], [-5.956, 1.117, -7.764], [-2.031, 1.154, -7.773], [-8.027, -2.317, -5.325], [-4.013, 4.634, -5.325], [-6.02, 1.158, -5.325], [0.0, 4.634, -5.325], [-2.007, 1.158, -5.325], [-6.02, -1.158, -4.506], [-2.007, 5.793, -4.506], [-4.013, 2.317, -4.506], [-8.027, 2.317, -4.506], [0.0, 2.317, -4.506], [-6.02, -1.158, -2.048], [-2.007, 5.793, -2.048], [-4.013, 2.317, -2.048], [-8.027, 2.317, -2.048], [0.0, 2.317, -2.048], [-4.013, 0.0, -1.229], [0.0, 6.951, -1.229], [-2.007, 3.476, -1.229], [-6.02, 3.476, -1.229], [-8.027, 0.0, -1.229], [-4.013, 0.0, 1.229], [0.0, 6.951, 1.229], [-2.007, 3.476, 1.229], [-6.02, 3.476, 1.229], [-8.027, 0.0, 1.229], [-2.007, 1.158, 2.048], [-8.027, -2.317, 2.048], [0.0, 4.634, 2.048], [-4.013, 4.634, 2.048], [-6.02, 1.158, 2.048], [-2.007, 1.158, 4.506], [-8.027, -2.317, 4.506], [0.0, 4.634, 4.506], [-4.013, 4.634, 4.506], [-6.02, 1.158, 4.506], [0.0, 2.317, 5.325], [-6.02, -1.158, 5.325], [-8.027, 2.317, 5.325], [-2.007, 5.793, 5.325], [-4.013, 2.317, 5.325], [-6.014, -1.093, 7.753], [-3.936, 2.358, 7.808], [0.001, 2.403, 7.809], [-8.055, 2.304, 7.79], [-1.978, 5.73, 7.813], [-6.024, 3.452, 8.51], [-3.964, 0.017, 8.521], [-0.024, 0.077, 8.573], [-7.996, 0.024, 8.772], [-1.992, 3.451, 8.889], [-6.431, -1.693, 10.296], [-4.26, 4.234, 11.661], [-0.792, 0.598, 10.913], [-4.224, -0.332, 10.94], [-7.554, 0.605, 11.175], [-6.421, 2.852, 11.024], [-1.967, 2.747, 11.287], [-9.962, 0.586, 11.817], [-8.966, 2.894, 12.006], [-7.878, -1.796, 12.246], [-1.901, 5.633, 12.018], [-4.74, 1.646, 12.388], [-0.057, 1.9, 13.121], [-5.411, -1.126, 13.823], [-2.556, 0.869, 13.249], [-8.3, 0.708, 13.872], [-3.141, 3.546, 13.896], [-6.315, 2.153, 14.236], [-8.034, 3.907, 14.509], [-0.688, 5.737, 14.803], [-4.236, 1.059, 15.285], [-1.592, 2.076, 15.318], [-5.045, 3.708, 15.786], [-9.154, -0.825, 15.564], [-7.172, -1.755, 16.803], [-4.804, -0.888, 17.05], [-9.744, -2.887, 16.856], [-2.406, -0.188, 17.054], [-7.438, 1.831, 17.256], [-2.407, 3.515, 17.571], [-9.325, -0.39, 18.027], [-4.533, 1.449, 17.982], [-0.389, 5.573, 18.457], [-5.219, 4.078, 18.549], [-1.25, 1.147, 19.148], [-6.421, -0.45, 19.07], [-3.481, -0.55, 20.32], [-8.465, -2.393, 20.303], [-3.485, 2.652, 20.241], [-8.518, 1.072, 20.176], [-0.971, 3.639, 20.212], [-6.079, 2.054, 20.139], [-0.559, 6.13, 21.218], [-5.48, 4.422, 21.244], [-1.519, 1.666, 21.875], [-6.54, -0.049, 21.752], [-2.649, 4.189, 22.336], [-7.608, 2.396, 22.401], [-4.63, 2.145, 23.173], [-9.691, 0.49, 23.137], [-4.691, -1.18, 23.461], [-9.672, -3.043, 23.479], [-2.179, -0.336, 23.479], [-7.209, -2.084, 23.372]]}, "structure_relaxed_in_r2scan": {"lattice_angstrom": [[0.0, 6.951, 0.0], [-10.033, -3.476, 0.0], [3.508, 2.837, 40.292]], "species": ["Pd", "Pd", "Pd", "Pd", "Pd", "Pd", "La", "Ge", "Ge", "Ge", "La", "Pd", "Pd", "Ge", "Pd", "Ge", "Pd", "La", "Ge", "Ge", "Ge", "Pd", "Pd", "Ge", "Ge", "Ge", "Ge", "Ge", "Ge", "Ge", "Ge", "Ge", "Ge", "Ge", "Ge", "Ge", "Ge", "Ge", "Ge", "Ge", "Ge", "Ge", "Ge", "Ge", "Ge", "Ge", "Ge", "Ge", "Ge", "Ge", "Ge", "Ge", "Ge", "Ge", "Ge", "Ge", "Ge", "Ge", "Ge", "Ge", "Ge", "Ge", "Ge", "Ge", "Ge", "Ge", "Ge", "Ge", "Ge", "Ge", "Ge", "Ge", "Ge", "Ge", "Ge", "Ge", "Ge", "Ge", "Ge", "Ge", "Ge", "Ge", "Ge", "Pd", "Pd", "Ge", "Ge", "Pd", "Ge", "Pd", "Ge", "Pd", "Ge", "Pd", "Pd", "Pd", "La", "Ge", "Pd", "Ge", "Ge", "Pd", "La", "Pd", "Pd", "Pd", "Ge", "Pd", "Ge", "Pd", "Pd", "La", "La", "Pd", "Pd", "Pd", "Pd", "Pd", "Pd", "La", "La", "Pd", "Pd", "Pd", "Pd", "Pd", "Pd", "Pd", "Pd", "Pd", "Pd", "La", "La", "Pd", "Pd", "Pd", "Pd"], "cartesian_positions_angstrom": [[-0.305, 0.982, -15.867], [-5.136, -0.826, -15.704], [-6.316, 1.653, -15.286], [-1.218, 3.488, -15.21], [-2.309, 6.118, -14.722], [-7.361, 4.135, -14.498], [-9.425, 1.991, -14.049], [-6.978, -0.406, -14.045], [-9.469, -1.387, -13.916], [-4.22, 0.757, -13.953], [-4.219, 3.924, -13.893], [-1.925, 1.641, -13.252], [-6.56, 1.997, -12.571], [-2.093, 6.304, -12.192], [-0.111, 3.267, -11.914], [-5.975, -0.385, -11.756], [-3.95, 0.987, -11.31], [-8.134, -2.498, -11.113], [-8.181, 0.892, -10.962], [-2.479, 3.141, -11.118], [-5.237, 3.077, -10.851], [-4.008, 5.216, -11.082], [-0.13, 5.864, -10.889], [-3.964, 0.105, -8.862], [-8.012, 0.093, -8.59], [-2.003, 3.442, -8.642], [-0.06, -0.004, -8.679], [-5.962, 3.448, -8.514], [-3.967, 4.727, -7.835], [-8.046, -2.311, -7.827], [-10.055, 1.179, -7.772], [-5.947, 1.115, -7.763], [-2.011, 1.15, -7.775], [-8.027, -2.317, -5.325], [-4.013, 4.634, -5.325], [-6.02, 1.158, -5.325], [0.0, 4.634, -5.325], [-2.007, 1.158, -5.325], [-6.02, -1.158, -4.506], [-2.007, 5.793, -4.506], [-4.013, 2.317, -4.506], [-8.027, 2.317, -4.506], [0.0, 2.317, -4.506], [-6.02, -1.158, -2.048], [-2.007, 5.793, -2.048], [-4.013, 2.317, -2.048], [-8.027, 2.317, -2.048], [0.0, 2.317, -2.048], [-4.013, 0.0, -1.229], [0.0, 6.951, -1.229], [-2.007, 3.476, -1.229], [-6.02, 3.476, -1.229], [-8.027, 0.0, -1.229], [-4.013, 0.0, 1.229], [0.0, 6.951, 1.229], [-2.007, 3.476, 1.229], [-6.02, 3.476, 1.229], [-8.027, 0.0, 1.229], [-2.007, 1.158, 2.048], [-8.027, -2.317, 2.048], [0.0, 4.634, 2.048], [-4.013, 4.634, 2.048], [-6.02, 1.158, 2.048], [-2.007, 1.158, 4.506], [-8.027, -2.317, 4.506], [0.0, 4.634, 4.506], [-4.013, 4.634, 4.506], [-6.02, 1.158, 4.506], [0.0, 2.317, 5.325], [-6.02, -1.158, 5.325], [-8.027, 2.317, 5.325], [-2.007, 5.793, 5.325], [-4.013, 2.317, 5.325], [-5.984, -1.078, 7.758], [-3.906, 2.37, 7.802], [0.02, 2.418, 7.814], [-8.056, 2.319, 7.799], [-1.968, 5.755, 7.822], [-6.0, 3.439, 8.464], [-3.947, 0.038, 8.531], [-0.015, 0.091, 8.594], [-7.985, 0.041, 8.775], [-1.961, 3.479, 8.846], [-6.561, -1.788, 10.226], [-4.263, 4.299, 11.573], [-0.78, 0.614, 10.958], [-4.484, -0.275, 10.904], [-7.379, 0.583, 11.19], [-6.376, 2.847, 11.029], [-1.891, 2.825, 11.245], [-9.831, 0.575, 11.736], [-8.899, 2.882, 11.914], [-7.928, -1.76, 12.279], [-1.841, 5.532, 12.069], [-4.687, 1.716, 12.434], [-0.093, 2.001, 13.157], [-5.342, -1.132, 13.8], [-2.502, 0.785, 13.128], [-8.221, 0.598, 13.888], [-3.106, 3.421, 13.726], [-6.375, 2.178, 14.227], [-8.075, 3.934, 14.502], [-0.659, 5.612, 14.784], [-4.326, 1.038, 15.321], [-1.688, 1.981, 15.32], [-4.957, 3.726, 15.746], [-9.211, -0.822, 15.598], [-7.15, -1.75, 16.764], [-4.783, -0.907, 17.067], [-9.754, -2.887, 16.841], [-2.402, -0.221, 17.034], [-7.437, 1.861, 17.245], [-2.396, 3.545, 17.592], [-9.329, -0.36, 18.023], [-4.508, 1.42, 18.004], [-0.388, 5.595, 18.497], [-5.255, 4.052, 18.519], [-1.281, 1.146, 19.128], [-6.426, -0.447, 19.063], [-3.472, -0.567, 20.335], [-8.481, -2.395, 20.286], [-3.504, 2.677, 20.224], [-8.52, 1.045, 20.185], [-0.963, 3.613, 20.223], [-6.092, 2.053, 20.114], [-0.546, 6.111, 21.247], [-5.494, 4.422, 21.221], [-1.597, 1.625, 21.87], [-6.527, -0.04, 21.751], [-2.631, 4.186, 22.316], [-7.612, 2.428, 22.355], [-4.651, 2.16, 23.158], [-9.703, 0.536, 23.193], [-4.68, -1.184, 23.433], [-9.67, -2.992, 23.448], [-2.142, -0.386, 23.526], [-7.192, -2.082, 23.375]]}}, {"contact_face": "(0001)", "contact_strains_percent": [-0.6, -0.6], "area_angstrom2": 97.6, "formula": "Ge98La13Pd68", "electron_barrier_eV": 0.58, "hole_barrier_eV": 0.08, "interface_energy_J_per_m2": -0.48, "depth_of_the_deepest_atom_whose_bonding_differs_from_the_bulks_angstrom": 4.1, "k_mesh": [4, 4, 1], "largest_force_eV_per_angstrom": 0.061, "relaxation_settled": true, "thickest_mixed_layer_angstrom": 2.6, "contact_atoms": 81, "contact_atoms_over_3.6_angstrom_from_the_semiconductors": 36, "structure_from_the_learned_potential": {"lattice_angstrom": [[-2.007, 10.427, 0.0], [-8.027, -6.951, 0.0], [-0.777, -4.379, 36.726]], "species": ["La", "La", "La", "La", "Pd", "Pd", "Pd", "Pd", "Pd", "Pd", "Pd", "Pd", "Pd", "Ge", "Ge", "Ge", "Ge", "Ge", "Ge", "Ge", "Pd", "Pd", "Pd", "Pd", "Pd", "Pd", "La", "Pd", "Pd", "Pd", "Ge", "Ge", "Ge", "Ge", "Ge", "Ge", "Ge", "Ge", "Ge", "Ge", "Ge", "Ge", "Ge", "Ge", "Ge", "Ge", "Ge", "Ge", "Ge", "Ge", "Ge", "Ge", "Ge", "Ge", "Ge", "Ge", "Ge", "Ge", "Ge", "Ge", "Ge", "Ge", "Ge", "Ge", "Ge", "Ge", "Ge", "Ge", "Ge", "Ge", "Ge", "Ge", "Ge", "Ge", "Ge", "Ge", "Ge", "Ge", "Ge", "Ge", "Ge", "Ge", "Ge", "Ge", "Ge", "Ge", "Ge", "Ge", "Ge", "Ge", "Ge", "Ge", "Ge", "Ge", "Ge", "Ge", "Ge", "Ge", "Ge", "Ge", "Ge", "Ge", "Ge", "Ge", "Ge", "Ge", "Ge", "Ge", "Ge", "Ge", "Ge", "Ge", "Ge", "Ge", "Pd", "Pd", "Pd", "Pd", "Pd", "Pd", "Pd", "Pd", "Pd", "Pd", "Ge", "Ge", "Ge", "Ge", "Ge", "Ge", "Ge", "Pd", "Pd", "Pd", "Pd", "Pd", "Pd", "Pd", "Pd", "La", "La", "La", "La", "Pd", "Pd", "Pd", "Pd", "Pd", "Pd", "Pd", "Pd", "Pd", "Pd", "Pd", "Pd", "La", "La", "La", "La", "Pd", "Pd", "Pd", "Pd", "Pd", "Pd", "Pd", "Pd", "Pd", "Pd", "Pd", "Pd", "Pd", "Pd", "Pd", "Pd", "Pd", "Pd", "Pd", "Pd"], "cartesian_positions_angstrom": [[-6.96, 3.788, -14.796], [-2.073, 2.173, -14.665], [-3.195, 7.226, -14.56], [-5.984, -1.333, -14.484], [-3.05, -0.675, -14.043], [-7.056, -4.501, -13.98], [-8.344, 0.941, -13.977], [-0.858, 4.911, -13.773], [-0.203, -0.358, -14.08], [-4.964, 1.565, -13.746], [-6.108, 6.696, -13.726], [-4.11, 4.373, -13.294], [-8.175, 3.385, -12.328], [-6.873, 1.066, -12.137], [-8.339, -5.823, -12.174], [-2.246, 5.522, -11.884], [-3.02, -1.405, -11.795], [-7.11, -3.093, -12.034], [-6.418, 5.283, -11.703], [-3.585, 2.266, -11.723], [-4.345, 6.743, -11.333], [-1.314, 3.264, -11.176], [-4.785, 0.157, -11.132], [-7.889, -0.914, -11.166], [-5.863, 3.0, -11.073], [-5.005, -2.795, -10.964], [-9.883, 1.586, -10.915], [-8.721, 5.361, -10.424], [-3.68, 4.315, -10.24], [-2.01, 0.547, -10.492], [-4.047, 6.923, -8.812], [-4.041, -0.018, -8.731], [-1.915, 3.474, -8.656], [-8.001, -0.043, -8.787], [-5.993, -3.386, -8.646], [-5.972, 3.424, -8.649], [-0.048, 0.121, -8.623], [-3.959, -2.3, -7.819], [-4.005, 4.666, -7.752], [-6.036, 1.119, -7.815], [-8.001, -2.27, -7.781], [-7.962, 4.676, -7.828], [-2.011, 8.093, -7.822], [-2.072, 1.2, -7.766], [-8.027, -2.317, -5.325], [-2.007, 8.11, -5.325], [-6.02, 1.158, -5.325], [-8.027, 4.634, -5.325], [-2.007, 1.158, -5.325], [-4.013, 4.634, -5.325], [-4.013, -2.317, -5.325], [-6.02, -1.158, -4.506], [-8.027, 2.317, -4.506], [-4.013, 2.317, -4.506], [-6.02, 5.793, -4.506], [-8.027, -4.634, -4.506], [-2.007, 5.793, -4.506], [-2.007, -1.158, -4.506], [-6.02, -1.158, -2.048], [-8.027, 2.317, -2.048], [-4.013, 2.317, -2.048], [-6.02, 5.793, -2.048], [-8.027, -4.634, -2.048], [-2.007, 5.793, -2.048], [-2.007, -1.158, -2.048], [-4.013, 0.0, -1.229], [-6.02, 3.476, -1.229], [-2.007, 3.476, -1.229], [-4.013, 6.951, -1.229], [-6.02, -3.476, -1.229], [-8.027, 0.0, -1.229], [-2.007, 10.427, -1.229], [-4.013, 0.0, 1.229], [-6.02, 3.476, 1.229], [-2.007, 3.476, 1.229], [-4.013, 6.951, 1.229], [-6.02, -3.476, 1.229], [-8.027, 0.0, 1.229], [0.0, 0.0, 1.229], [-2.007, 1.158, 2.048], [-4.013, 4.634, 2.048], [-8.027, -2.317, 2.048], [-2.007, 8.11, 2.048], [-4.013, -2.317, 2.048], [-6.02, 1.158, 2.048], [-8.027, 4.634, 2.048], [-2.007, 1.158, 4.506], [-4.013, 4.634, 4.506], [-8.027, -2.317, 4.506], [-2.007, 8.11, 4.506], [-4.013, -2.317, 4.506], [-6.02, 1.158, 4.506], [-8.027, 4.634, 4.506], [-8.027, -4.634, 5.325], [-2.007, 5.793, 5.325], [-6.02, -1.158, 5.325], [-8.027, 2.317, 5.325], [-2.007, -1.158, 5.325], [-4.013, 2.317, 5.325], [-6.02, 5.793, 5.325], [-5.868, 5.734, 7.732], [-8.057, 2.459, 7.77], [-4.128, 2.248, 7.809], [-2.02, 5.828, 7.796], [-8.115, -4.726, 7.826], [-2.018, -1.138, 7.806], [-6.006, -1.096, 7.862], [-2.17, 3.473, 8.648], [-6.043, 3.494, 8.703], [-8.061, 0.146, 8.623], [-4.01, 6.996, 8.675], [-5.8, -3.738, 8.824], [-0.037, -0.061, 8.827], [-3.974, -0.02, 8.842], [-7.852, -2.478, 9.024], [-8.368, 2.023, 10.479], [-6.964, -5.344, 10.649], [-5.248, -1.911, 10.629], [-3.825, 1.939, 10.804], [-1.898, 4.156, 10.997], [-6.236, 3.7, 11.11], [-4.476, 7.296, 11.056], [-7.836, -0.608, 11.031], [-0.814, -0.533, 11.21], [-4.844, -4.247, 11.485], [-3.285, -0.53, 11.431], [-1.374, 1.837, 11.626], [-2.015, 7.435, 11.574], [-6.184, 1.204, 11.563], [-4.158, 4.865, 11.492], [-7.432, -2.987, 11.665], [-4.852, 0.004, 13.303], [-2.823, 5.844, 13.38], [-5.774, -2.906, 13.48], [-5.762, 5.238, 13.498], [-1.951, 0.512, 13.597], [-6.95, 2.38, 13.558], [-1.815, 8.762, 13.608], [-0.875, 3.405, 13.587], [-6.866, -5.797, 13.9], [-3.882, 2.85, 14.086], [-7.861, -0.572, 14.145], [-2.813, -2.321, 14.193], [-6.33, 3.778, 15.858], [-2.294, 7.242, 15.858], [-5.372, -1.435, 15.818], [-1.363, 2.008, 15.91], [-7.341, -3.231, 15.853], [-3.389, 0.288, 15.905], [-8.365, 2.096, 15.917], [-4.32, 5.506, 15.827], [-4.828, -4.037, 15.847], [-0.868, -0.582, 15.935], [-5.882, 1.153, 15.833], [-1.824, 4.63, 15.833], [-6.865, -5.783, 18.127], [-2.865, -2.301, 18.132], [-7.87, -0.556, 18.063], [-3.842, 2.908, 18.107], [-5.902, 5.224, 18.118], [-1.818, 8.719, 18.176], [-4.873, 0.038, 18.219], [-0.796, 3.463, 18.149], [-5.867, -2.805, 18.156], [-1.903, 0.564, 18.225], [-6.803, 2.31, 18.191], [-2.847, 5.794, 18.094], [-6.377, 3.795, 20.465], [-2.302, 7.208, 20.355], [-5.289, -1.416, 20.532], [-1.261, 2.004, 20.479], [-7.365, -3.123, 20.483], [-3.316, 0.339, 20.613], [-8.334, 2.038, 20.482], [-4.385, 5.548, 20.329], [-4.894, -4.026, 20.4], [-0.81, -0.592, 20.477], [-5.816, 1.194, 20.567], [-1.915, 4.574, 20.352]]}, "structure_relaxed_in_r2scan": {"lattice_angstrom": [[-2.007, 10.427, 0.0], [-8.027, -6.951, 0.0], [-0.782, -4.388, 36.679]], "species": ["La", "La", "La", "La", "Pd", "Pd", "Pd", "Pd", "Pd", "Pd", "Pd", "Pd", "Pd", "Ge", "Ge", "Ge", "Ge", "Ge", "Ge", "Ge", "Pd", "Pd", "Pd", "Pd", "Pd", "Pd", "La", "Pd", "Pd", "Pd", "Ge", "Ge", "Ge", "Ge", "Ge", "Ge", "Ge", "Ge", "Ge", "Ge", "Ge", "Ge", "Ge", "Ge", "Ge", "Ge", "Ge", "Ge", "Ge", "Ge", "Ge", "Ge", "Ge", "Ge", "Ge", "Ge", "Ge", "Ge", "Ge", "Ge", "Ge", "Ge", "Ge", "Ge", "Ge", "Ge", "Ge", "Ge", "Ge", "Ge", "Ge", "Ge", "Ge", "Ge", "Ge", "Ge", "Ge", "Ge", "Ge", "Ge", "Ge", "Ge", "Ge", "Ge", "Ge", "Ge", "Ge", "Ge", "Ge", "Ge", "Ge", "Ge", "Ge", "Ge", "Ge", "Ge", "Ge", "Ge", "Ge", "Ge", "Ge", "Ge", "Ge", "Ge", "Ge", "Ge", "Ge", "Ge", "Ge", "Ge", "Ge", "Ge", "Ge", "Ge", "Pd", "Pd", "Pd", "Pd", "Pd", "Pd", "Pd", "Pd", "Pd", "Pd", "Ge", "Ge", "Ge", "Ge", "Ge", "Ge", "Ge", "Pd", "Pd", "Pd", "Pd", "Pd", "Pd", "Pd", "Pd", "La", "La", "La", "La", "Pd", "Pd", "Pd", "Pd", "Pd", "Pd", "Pd", "Pd", "Pd", "Pd", "Pd", "Pd", "La", "La", "La", "La", "Pd", "Pd", "Pd", "Pd", "Pd", "Pd", "Pd", "Pd", "Pd", "Pd", "Pd", "Pd", "Pd", "Pd", "Pd", "Pd", "Pd", "Pd", "Pd", "Pd"], "cartesian_positions_angstrom": [[-6.968, 3.797, -14.742], [-2.05, 2.116, -14.672], [-3.178, 7.228, -14.55], [-5.992, -1.349, -14.494], [-3.037, -0.693, -14.031], [-7.034, -4.487, -13.961], [-8.297, 0.942, -13.966], [-0.881, 4.887, -13.789], [-0.171, -0.337, -14.062], [-4.989, 1.544, -13.764], [-6.108, 6.709, -13.704], [-4.037, 4.329, -13.358], [-8.202, 3.352, -12.243], [-6.853, 1.095, -12.093], [-8.337, -5.818, -12.137], [-2.274, 5.53, -11.908], [-3.039, -1.43, -11.792], [-7.121, -3.075, -12.019], [-6.531, 5.33, -11.669], [-3.548, 2.289, -11.765], [-4.418, 6.709, -11.323], [-1.315, 3.242, -11.205], [-4.747, 0.191, -11.122], [-7.897, -0.886, -11.162], [-5.79, 3.06, -11.168], [-5.054, -2.737, -10.881], [-9.931, 1.542, -10.908], [-8.742, 5.381, -10.341], [-3.634, 4.334, -10.227], [-1.976, 0.503, -10.437], [-4.043, 6.915, -8.801], [-4.035, -0.006, -8.712], [-1.886, 3.496, -8.647], [-7.981, -0.035, -8.79], [-5.98, -3.385, -8.579], [-5.936, 3.424, -8.704], [-0.063, 0.114, -8.572], [-3.928, -2.293, -7.806], [-3.985, 4.644, -7.736], [-6.026, 1.143, -7.811], [-7.988, -2.256, -7.764], [-7.925, 4.652, -7.841], [-1.997, 8.07, -7.825], [-2.075, 1.233, -7.761], [-8.027, -2.317, -5.325], [-2.007, 8.11, -5.325], [-6.02, 1.158, -5.325], [-8.027, 4.634, -5.325], [-2.007, 1.158, -5.325], [-4.013, 4.634, -5.325], [-4.013, -2.317, -5.325], [-6.02, -1.158, -4.506], [-8.027, 2.317, -4.506], [-4.013, 2.317, -4.506], [-6.02, 5.793, -4.506], [-8.027, -4.634, -4.506], [-2.007, 5.793, -4.506], [-2.007, -1.158, -4.506], [-6.02, -1.158, -2.048], [-8.027, 2.317, -2.048], [-4.013, 2.317, -2.048], [-6.02, 5.793, -2.048], [-8.027, -4.634, -2.048], [-2.007, 5.793, -2.048], [-2.007, -1.158, -2.048], [-4.013, 0.0, -1.229], [-6.02, 3.476, -1.229], [-2.007, 3.476, -1.229], [-4.013, 6.951, -1.229], [-6.02, -3.476, -1.229], [-8.027, 0.0, -1.229], [-2.007, 10.427, -1.229], [-4.013, 0.0, 1.229], [-6.02, 3.476, 1.229], [-2.007, 3.476, 1.229], [-4.013, 6.951, 1.229], [-6.02, -3.476, 1.229], [-8.027, 0.0, 1.229], [0.0, 0.0, 1.229], [-2.007, 1.158, 2.048], [-4.013, 4.634, 2.048], [-8.027, -2.317, 2.048], [-2.007, 8.11, 2.048], [-4.013, -2.317, 2.048], [-6.02, 1.158, 2.048], [-8.027, 4.634, 2.048], [-2.007, 1.158, 4.506], [-4.013, 4.634, 4.506], [-8.027, -2.317, 4.506], [-2.007, 8.11, 4.506], [-4.013, -2.317, 4.506], [-6.02, 1.158, 4.506], [-8.027, 4.634, 4.506], [-8.027, -4.634, 5.325], [-2.007, 5.793, 5.325], [-6.02, -1.158, 5.325], [-8.027, 2.317, 5.325], [-2.007, -1.158, 5.325], [-4.013, 2.317, 5.325], [-6.02, 5.793, 5.325], [-5.825, 5.723, 7.728], [-8.053, 2.47, 7.762], [-4.106, 2.274, 7.822], [-2.017, 5.856, 7.764], [-8.148, -4.714, 7.811], [-2.024, -1.15, 7.811], [-6.024, -1.104, 7.86], [-2.131, 3.524, 8.638], [-6.028, 3.497, 8.721], [-8.05, 0.14, 8.548], [-3.974, 6.987, 8.65], [-5.644, -3.755, 8.988], [-0.041, -0.046, 8.794], [-3.994, -0.036, 8.84], [-7.698, -2.607, 9.102], [-8.33, 2.009, 10.459], [-6.979, -5.377, 10.625], [-5.226, -1.673, 10.775], [-3.842, 1.843, 10.742], [-1.94, 4.13, 11.046], [-6.188, 3.64, 11.166], [-4.476, 7.448, 11.01], [-7.955, -0.64, 10.972], [-0.758, -0.496, 11.21], [-4.83, -4.179, 11.474], [-3.221, -0.468, 11.574], [-1.383, 1.84, 11.638], [-2.035, 7.489, 11.56], [-6.188, 1.111, 11.564], [-4.193, 4.998, 11.421], [-7.446, -2.984, 11.654], [-4.849, 0.022, 13.422], [-2.822, 5.846, 13.371], [-5.821, -2.957, 13.513], [-5.785, 5.223, 13.502], [-1.9, 0.511, 13.639], [-6.846, 2.33, 13.585], [-1.815, 8.738, 13.629], [-0.84, 3.366, 13.603], [-6.817, -5.844, 13.859], [-3.859, 2.871, 14.036], [-7.85, -0.574, 14.106], [-2.819, -2.342, 14.191], [-6.348, 3.785, 15.85], [-2.315, 7.237, 15.842], [-5.423, -1.433, 15.831], [-1.402, 2.013, 15.925], [-7.327, -3.298, 15.859], [-3.378, 0.234, 15.91], [-8.346, 2.056, 15.904], [-4.296, 5.455, 15.819], [-4.782, -4.017, 15.85], [-0.832, -0.57, 15.95], [-5.845, 1.171, 15.879], [-1.773, 4.644, 15.819], [-6.872, -5.811, 18.075], [-2.843, -2.329, 18.104], [-7.843, -0.566, 18.034], [-3.836, 2.904, 18.103], [-5.892, 5.213, 18.11], [-1.808, 8.669, 18.162], [-4.849, 0.016, 18.218], [-0.786, 3.454, 18.152], [-5.856, -2.823, 18.149], [-1.927, 0.559, 18.226], [-6.807, 2.332, 18.184], [-2.814, 5.779, 18.078], [-6.227, 3.76, 20.45], [-2.111, 7.116, 20.345], [-5.228, -1.468, 20.501], [-1.139, 1.92, 20.461], [-7.413, -3.034, 20.461], [-3.342, 0.401, 20.606], [-8.356, 2.186, 20.456], [-4.393, 5.713, 20.298], [-4.994, -4.12, 20.385], [-0.913, -0.733, 20.434], [-5.897, 1.122, 20.53], [-2.049, 4.434, 20.343]]}}], "notes_on_the_results": {"notes": ["at hole barriers under 0.02 eV the Fermi level is inside r²SCAN's own valence band, whose holes may hold the barrier up", "in all of its cells the two crystals have mixed, so the interface isn't abrupt: the barrier there is that of the mixed layer found, and not of the contact's own crystal and face, and the interface energy includes the heat of that reaction, as far as this thin cell and short search let it go", "the search could add or remove atoms at the chemical potentials given, as if from a reservoir, and the interface energy includes what that gained; had the two crystals been their only source, with pure elements left over, the same cells would give −0.48 J/m², or less if those elements reacted in turn"]}, "run_times": ["structure search with the learned potential PET-MAD, 7 runs (130 to 181 atoms): 795 to 1,636 s each on 16 vCPUs (AMD EPYC).", "r²SCAN relaxation in our DFT code, 3 runs (130 to 179 atoms): 160 to 819 s each on 16 vCPUs (AMD EPYC, Intel Xeon).", "r²SCAN single point in our DFT code (130 atoms): 1,713 s on 16 vCPUs (Intel Xeon).", "r²SCAN single point in our DFT code, 2 runs (137 to 179 atoms): 332 to 355 s each on 60 vCPUs (AMD EPYC, Intel Xeon)."]}